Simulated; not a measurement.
{"formula": "Fe5O7", "space_group": "Cm", "property": "relaxed structure and formation energy", "method": {"name": "r²SCAN+U (U = 2.5 eV on Fe)", "program": "dft", "known_error": "On oxides and halides with a U in our tests, it missed measured formation enthalpies by 0.03 eV per atom and volumes by 1% on average. Its competing phases and elements may have used any of our builds. Put on one zero, their energies agreed within 0.13 meV per atom in nine of ten, but about one magnetic run in fifty ended in another state."}, "notes": ["A learned potential took the relaxation's first steps, and DFT finished it. No distortion of lower symmetry was looked for, except any that an order of spins or orbitals brings, so the crystal may be unstable against one.", "The hull is built from a list of measured and predicted phases of these elements, in the same method. Most of those were relaxed by a learned potential and then loosely by DFT, which in a few left the potential's cell as it was.", "The energies of the metals with a U, and of O₂, F₂ and Cl₂, each have a shift that is fitted to measured formation enthalpies.", "A label such as Fe1 counts that element's sites, in the structure's order.", "The formation energy is relative to Fe's fitted energy and O₂'s fitted energy.", "In our tests on oxides, the gap in r²SCAN with a U missed measured ones by 0.5 eV on average, and was about as often too wide as too narrow.", "r²SCAN+U can choose the wrong magnetic order, or give one to a crystal that really has none.", "With a U, an order of the d orbitals can distort a crystal far more than it really does."], "caution": "Some of these results are doubtful; see the notes after them.", "values": {"formation_energy_eV_per_atom": -1.545, "energy_above_hull_meV_per_atom": 126, "band_gap_eV": 0.45, "gap_is_direct": false, "least_direct_gap_eV": 0.91, "density_g_per_cm3": 5.54, "volume_Å3_per_atom": 9.78, "magnetic_order": "ferrimagnetic", "kind_of_order_is_decided_in_this_method": true, "net_moment_μB_per_formula_unit": 4.0, "dimensions_of_bonding": 3, "is_polar": true, "nearest_neighbours_Å": {"Fe–O": 1.9}, "neighbours": {"Fe1, Fe2 and Fe3": "6 O at 1.90 to 2.17 Å [FeO₆ octahedron, uneven bonds, angles 80 to 100°]", "Fe4": "7 O at 2.01 to 2.31 Å", "Fe5": "7 O at 2.10 to 2.32 Å", "O1 and O2": "4 Fe at 1.90 to 2.12 Å", "O3": "5 Fe (2 at 2.01, 1 at 2.07 and 2 at 2.32 Å)", "O4 and O6": "5 Fe at 2.00 to 2.31 Å", "O5": "4 Fe (2 at 2.03 and 2 at 2.05 Å)", "O7": "5 Fe (2 at 2.03, 1 at 2.17 and 2 at 2.31 Å)"}, "shortest_distances_of_other_pairs_Å": {"Fe–Fe": 2.88}, "lowest_mixture_of_other_formulas": [{"formula": "Fe3O4", "space_group": "Imma", "share_of_atoms": 0.583, "formation_energy_eV_per_atom": -1.65, "structure_is_from": "the Materials Project"}, {"formula": "Fe2O3", "space_group": "R-3c", "share_of_atoms": 0.417, "formation_energy_eV_per_atom": -1.703, "structure_is_from": "the Materials Project"}], "energy_above_that_mixture_meV_per_atom": 126}, "structure": {"cell": {"a": 9.618, "b": 2.882, "c": 8.766, "beta": 105.07}, "sites": [["Fe", "2a", 0, 0, 0], ["Fe", "2a", 0.1067, 0, 0.4027], ["Fe", "2a", 0.217, 0, 0.826], ["Fe", "2a", 0.4116, 0, 0.5965], ["Fe", "2a", 0.8072, 0, 0.222], ["O", "2a", 0.0619, 0, 0.6267], ["O", "2a", 0.1435, 0, 0.1956], ["O", "2a", 0.369, 0, 0.0423], ["O", "2a", 0.4572, 0, 0.3697], ["O", "2a", 0.6068, 0, 0.9084], ["O", "2a", 0.7631, 0, 0.4692], ["O", "2a", 0.844, 0, 0.7706]], "relaxed_in": "r²SCAN+U (U = 2.5 eV on Fe)", "before_relaxation": {"source": "a calculated one from the Materials Project", "space_group": "C2/m", "cell": {"a": 9.748, "b": 2.914, "c": 8.883, "beta": 105.26}, "sites": [["Fe", "2a", 0, 0, 0], ["Fe", "4i", 0.1106, 0, 0.4153], ["Fe", "4i", 0.3054, 0, 0.1841], ["O", "2d", 0, 0.5, 0.5], ["O", "4i", 0.0394, 0, 0.7863], ["O", "4i", 0.2627, 0, 0.6355], ["O", "4i", 0.347, 0, 0.9483]]}}, "notes_on_the_results": {"notes": ["The crystal's relaxation began in space group C2/m with 12 atoms in the primitive cell, and didn't keep that symmetry.", "Through their 6 O, Fe1 and Fe3 each share edges with 6 Fe, and corners with 9 Fe (Fe–O–Fe 111 to 178°). Through its 6 O, Fe2 shares edges with 8 Fe, and corners with 6 Fe (Fe–O–Fe 122 to 165°). Through their 7 O, Fe4 and Fe5 each share faces with 2 Fe, edges with 6 Fe, and corners with 8 Fe.", "Another structure of this formula, one from the Materials Project in space group C2/m, lies 4 meV per atom above the crystal, which counts as a tie, and has nearly the same volume.", "Occupations of the d shells' natural orbitals, out of 1 for each spin, with U = 2.5 eV on Fe: Fe2, majority 1.00 × 3, 0.99 × 2 and minority 0.26 × 2, 0.14, 0.10 × 2; Fe3, majority 1.00 × 3, 0.99 × 2 and minority 0.28, 0.27, 0.10, 0.09, 0.08; Fe1, majority 1.00 × 3, 0.99 × 2 and minority 0.27 × 2, 0.12, 0.11, 0.08; Fe4, majority 1.00 × 2, 0.99 × 3 and minority 0.28, 0.25, 0.15, 0.09, 0.08. Other sites are left out.", "The electrons with a U may settle in several states, and this is the lowest that a search found in this cell. The orbitals with a U have less symmetry than the starting structure, and the atoms were free to follow.", "The band gap is indirect, from a point near k = (0, 0.47, 0.49) to the zone-boundary point k = (1, 0, 0). Both edges of the gap belong to the minority spin. The least direct gap within one spin lies at a point near k = (0, 0.48, 0.5). Here k is in the reciprocal axes of the conventional cell."]}, "run_times": {"relaxation_and_ground_state": ["r²SCAN+U single point, 7 runs (12 atoms, spin-polarised): from 12 s (60 k-points, light settings) to 24 s (80 k-points) on 4 vCPUs (AMD EPYC), summing to 2.0 min.", "r²SCAN+U single point, 37 runs (spin-polarised): from 6 s (12 atoms, 225 k-points, light settings) to 64 s (12 atoms, 960 k-points) on 16 vCPUs, summing to 10 min.", "r²SCAN+U search for the lowest filling of the orbitals, 3 runs (12 atoms, 25 k-points, spin-polarised, light settings): 20 s to 2.3 min each on 4 vCPUs (AMD EPYC), summing to 4.2 min.", "r²SCAN+U relaxation, 5 runs (spin-polarised): from 29 s (12 atoms, 400 k-points, 6 steps) to 85 s (12 atoms, 400 k-points, 11 steps) on 16 vCPUs, summing to 4.7 min.", "r²SCAN+U single point (12 atoms, 225 k-points, light settings): 22 s on 4 vCPUs (AMD EPYC).", "r²SCAN+U single point with band energies, 2 runs (12 atoms, 960 k-points, spin-polarised): 56 s (bands at 264 k-points) and 69 s (bands at 28 k-points) on 16 vCPUs (AMD EPYC).", "Together these used 4.9 vCPU-hours."]}}